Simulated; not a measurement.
{"formula": "Mo2Cr4Ga3C3", "space_group": "C2/c", "property": "altermagnetism and spin splitting", "method": {"name": "r²SCAN", "program": "dft", "known_error": "Its classing of a given order agreed with a second analysis for all 137 antiferromagnets in our tests, so it is as sure as the calculated order and structure."}, "notes": ["The remaining notes are on the crystal's structure and ground state.", "r²SCAN puts the magnetic metals Cr, Fe and Co too low in energy beside many of their compounds, so one that has been made can seem unstable, most of all where that element is among its competing phases.", "r²SCAN can give a metal moments that are too large, or that the real one lacks, and can choose the wrong order."], "caution": "Some of these results are doubtful; see the notes after them.", "values": {"is_altermagnet": false, "largest_spin_moment_within_a_sphere_μB": 1.63, "best_other_order_less_best_altermagnet_meV_per_magnetic_atom": -2.3}, "structure": {"cell": {"a": 8.873, "b": 5.151, "c": 12.942, "beta": 103.14}, "sites": [["Mo", "8f", 0.0522, 0.0866, 0.9065], ["Cr", "8f", 0.1115, 0.4111, 0.0848], ["Cr", "8f", 0.2217, 0.4115, 0.4151], ["Ga", "4e", 0, 0.5504, 0.25], ["Ga", "8f", 0.1825, 0.0991, 0.2501], ["C", "4c", 0.25, 0.25, 0], ["C", "8f", 0.0852, 0.2547, 0.5002]], "relaxed_in": "r²SCAN", "starting_structure": "a calculated one from the Open Quantum Materials Database"}, "ground_state": {"method": "r²SCAN", "program": "dft", "energy_above_hull_meV_per_atom": 19, "magnetic_order": "antiferromagnetic"}, "notes_on_the_results": {"notes": ["In the calculated order, spins are parallel out to 2.71 Å, and opposed in all of the Cr1–Cr2 pairs at 2.76 Å and in all of the Cr1–Cr1 pairs at 2.76 Å. An element's sites are numbered as they come in the structure. The real crystal's pattern can be another.", "It isn't an altermagnet, since a translation takes one spin's atoms to the other's, which makes the two spins' bands the same at every k-point. Of the orders that were searched, the best altermagnet lies within 4 meV per Cr of it, which is too close to rank."]}}